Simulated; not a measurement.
{"formula": "Mg5Ni6In", "space_group": "Cmmm", "property": "orbital make-up of the electronic states", "method": {"name": "r²SCAN, with Löwdin's projections of the states", "program": "our DFT code", "known_error": "In our tests on 61 crystals, our DFT code and VASP agreed within 0.05 eV on a centre and 1 point on a share nine times in ten, but another choice of orbitals often changes a share by 10 to 60% of itself, and typically moves a centre by 0.1 eV, or by 0.3 for an early metal's d and 0.7 for a metal's p."}, "notes": ["Our DFT code projects the states on free atoms' orbitals, made orthogonal by Löwdin's method, and our own script averages over energy, so counts and shares are approximate.", "A shell's centre is the mean energy of the middle 80% of its filled states, over all its element's atoms, and its marks are the means around their 10% and 90% points. Its count includes its share of the bonds, so a formally empty shell has one too.", "Energies are from the Fermi level, and states are counted down to −12 eV, or −17 for In 5s and In 5p. A shell may have gaps between its marks, so its centre is a mean and needn't be a level. Weight in a distant band can pull a mark far out, and the centre too.", "Densities of states are of both spins, and are converged to about 5%, except beside narrow peaks and in dips. Those at the Fermi level are averaged over about 0.1 eV, so beside a steep edge they take in its tail.", "The rest of the states lies in shells that aren't named, such as most elements' outer s, or in no orbital, as between the atoms. Most metals' empty p shells aren't projected on, so their neighbours' counts and shares take in part of that weight.", "These states are calculated without spin–orbit coupling, which would split In 5p."], "caution": "The crystal's structure or ground state is in some doubt; see the notes after the results.", "structure": {"cell": {"a": 4.289, "b": 12.874, "c": 6.069}, "sites": [["Mg", "2a", 0, 0, 0], ["Mg", "4i", 0, 0.3326, 0], ["Mg", "4j", 0, 0.3322, 0.5], ["Ni", "4l", 0, 0.5, 0.2466], ["Ni", "8n", 0, 0.1672, 0.2493], ["In", "2d", 0, 0, 0.5]], "relaxed_in": "r²SCAN", "starting_structure": "a calculated one from the Alexandria database"}, "values": {"filled_shells": {"Ni 3d": {"electrons_per_atom": 9.1, "centre_eV": -1.79, "lower_mark_eV": -2.8, "upper_mark_eV": -1.0}, "In 5s": {"electrons_per_atom": 1.4, "centre_eV": -6.6, "lower_mark_eV": -8.7, "upper_mark_eV": -2.9}, "In 5p": {"electrons_per_atom": 3.1, "centre_eV": -3.5, "lower_mark_eV": -6.1, "upper_mark_eV": -0.8}}, "states_at_the_fermi_level_per_eV_per_atom": 0.34, "mean_states_per_eV_per_atom_in_ranges_from_the_fermi_level": {"−1.5 to 0 eV": 1.24, "−0.3 to 0 eV": 0.34, "0 to 0.3 eV": 0.53, "0 to 1.5 eV": 0.37}, "shares_at_the_fermi_level_percent": {"Ni 3d": 54, "In 5p": 10, "In 5s": 1, "the rest": 36}, "states_at_the_fermi_level_per_eV_per_atom_of_its_element": {"Ni 3d": 0.37, "In 5s": 0.05, "In 5p": 0.4}}, "ground_state": {"method": "r²SCAN", "program": "our DFT code", "energy_above_hull_meV_per_atom": 48, "magnetic_order": "ferromagnetic"}, "notes_on_the_results": {"notes": ["Within 1.5 eV of the Fermi level the density of states, per eV and atom and averaged over about 0.1 eV, is highest (4.26) at the lower end of that range. Within 1.5 eV of the Fermi level it is lowest (0.24) at the upper end of that range.", "The remaining notes are on the crystal's structure and ground state.", "The crystal's relaxation began in space group P2/m with 12 atoms in the primitive cell, and ended within 0.03 Å of the higher symmetry of space group Cmmm.", "DFT often gives a metal weak moments that the real one lacks, so this one's may not be real."]}, "run_times": {"this_property": ["Our DFT code, r²SCAN single point with density of states (12 atoms, 486 k-points, 2,816-point k-mesh for the density of states, spin-polarised): 2.3 min on 16 vCPUs (Intel Xeon)."]}}